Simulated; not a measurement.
{"formula": "YBiMoO6", "space_group": "P-31c", "property": "refractive index and optical absorption", "method": {"name": "r²SCAN by independent particles, moved to HSE06's gap, without excitons, local fields, phonons or spin–orbit coupling", "program": "dft", "known_error": "In our tests on 54 crystals with direct gaps over 1.2 eV, it missed the refractive index measured below the gap by 3% on average, while Abbe numbers were about a quarter too high, and absorption near the edge was often only half the measured."}, "notes": ["If p, d or f levels of Bi form a band edge, spin–orbit coupling mixes them, which can brighten a weak or forbidden transition, though not one that parity forbids, and can shrink the spread between polarisations.", "The onsets share the error of HSE06's gap. In our tests on 150 semiconductors to which it gave 1 to 4 eV, HSE06 missed the measured gap by 0.3 eV on average, and was up to about 1 eV too narrow in ionic ones.", "Coordinates of k are in the reciprocal axes of the conventional cell.", "The remaining notes are on the crystal's structure and ground state.", "The gap in r²SCAN is typically 20 to 30% too narrow, by our tests.", "With spin–orbit coupling a gap in r²SCAN is usually too narrow, so it needn't be nearer the real one than the gap without."], "caution": "Some of these results are doubtful; see the notes after them.", "values": {"refractive_index_at_long_wavelengths": 2.5, "electronic_permittivity": 6.24, "refractive_index_at_589_nm": 2.74, "refractive_index_at_589_nm_by_polarisation": {"across c": 2.75, "along c": 2.71}, "birefringence_at_long_wavelengths": 0.059, "birefringence_at_589_nm": 0.043, "abbe_number": null, "onset_of_direct_absorption_at_1_per_μm_eV": 2.52, "onset_above_band_gap_eV": 0.7, "onset_of_direct_absorption_at_10_per_μm_eV": 3.03, "direct_absorption_at_589_nm_per_μm": 0, "efficiency_of_an_ideal_solar_cell_0.5_μm_thick_by_direct_absorption_percent": 8.2}, "structure": {"cell": {"a": 5.536, "c": 9.488}, "sites": [["Y", "2c", "1/3", "2/3", 0.25], ["Bi", "2b", 0, 0, 0], ["Mo", "2d", "2/3", "1/3", 0.25], ["O", "12i", 0.0432, 0.38, 0.6369]], "relaxed_in": "r²SCAN", "starting_structure": "a calculated one from the Alexandria database"}, "ground_state": {"method": "r²SCAN", "program": "dft", "energy_above_hull_meV_per_atom": 144, "magnetic_order": "none"}, "notes_on_the_results": {"notes": ["Every transition is moved up by 0.69 eV, which makes the least direct gap 2.43 eV, as in HSE06. The band gap in HSE06 is 1.82 eV, and without phonons nothing is absorbed between the two.", "The transition across r²SCAN's least direct gap, at a point near k = (0.03, 0.02, 0), is weak: its Kane energy 2|p|²/m is 0.18 eV, as a mean over polarisations (0.27 across c and 0.00 along c). The first transition at that point whose mean Kane energy is 1 eV or more lies 1.83 eV higher.", "Some polarisation reaches 1 per μm at 2.46 eV, and at 2.70 eV all of them do, a spread of 0.23 eV. By axis, it is first reached at 2.46 eV across c and 2.70 eV along c.", "Up to 9 eV, the mean ε₂, smoothed by 0.1 eV, has 5 peaks, of which the lowest in energy and the most prominent are 6.6 at 3.6 eV, 7.5 at 4.4 eV, 4.6 at 6.0 eV and 5.5 at 6.9 eV.", "The mean index rises by 0.2879 from 656 to 486 nm, for an Abbe number of 6.0, which doesn't count, since the crystal absorbs at or near those wavelengths.", "Sunlight (AM1.5G) offers 19.0 mA/cm² above the band gap of 1.82 eV, of which a film 500 nm thick on a mirror, with no reflection at its front, absorbs 6.0 by direct transitions. With only the radiative loss of a perfect absorber with that gap, a film's efficiency would be 8.2%. With so indirect a gap a real film also absorbs with a phonon's help, as silicon does, and could be far more efficient.", "Spin–orbit coupling, which is left out, narrows the least direct gap by 0.28 eV, and may move the onsets by as much."]}, "run_times": {"this_property": ["HSE06 single point with band energies (18 atoms, 75 k-points, bands at 3 k-points): 47 s on 16 vCPUs (AMD EPYC).", "r²SCAN single point with independent-particle optics (18 atoms, 75 k-points, 151 bands, k·p interpolation between the k-points): 45 s on 4 vCPUs (AMD EPYC).", "r²SCAN single point with independent-particle optics (18 atoms, 75 k-points, 1 k-point for the optics, 46 empty bands): 13 s on 4 vCPUs (AMD EPYC).", "Together these used 16 vCPU-minutes."]}}